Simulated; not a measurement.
{"formula": "Ra2CdAs2", "space_group": "Cmc2_1", "property": "orbital make-up of the electronic states", "method": {"name": "r²SCAN+rVV10, with Löwdin's projections of the states", "program": "our DFT code", "known_error": "In our tests on 61 crystals, our DFT code and VASP agreed within 0.05 eV on a centre and 1 point on a share nine times in ten, but another choice of orbitals often changes a share by 10 to 60% of itself, and typically moves a centre by 0.1 eV, or by 0.3 for an early metal's d and 0.7 for a metal's p."}, "notes": ["Our DFT code projects the states on free atoms' orbitals, made orthogonal by Löwdin's method, and our own script averages over energy, so counts and shares are approximate.", "A shell's centre is the mean energy of the middle 80% of its filled states, over all its element's atoms, and its marks are the means around their 10% and 90% points. Its count includes its share of the bonds, so a formally empty shell has one too.", "In our tests against measurement (in arXiv:1505.05245 and arXiv:2007.11150), r²SCAN put the d states of Zn and Cd 1.6 to 3.2 eV too high.", "Energies are from the valence-band top, and states are counted down to −17 eV. A shell may have gaps between its marks, so its centre is a mean and needn't be a level. Weight in a distant band can pull a mark far out, and the centre too.", "The shares of the highest filled and the lowest empty state are means over any states that are degenerate with them. Those within 0.3 eV can differ, since a flatter band nearby can outweigh that state.", "The empty d shell of Ra is projected on for the shares, and not for the counts.", "The d shell of Ra is wide enough to take in part of the neighbours' states, so its weight in the filled states can be too high.", "The values leave out spin–orbit coupling.", "The remaining notes are on the crystal's structure and ground state.", "Nearly all the compounds of Ra from which the hull is built are copies of like elements' compounds, so a missing competing phase is likelier than usual."], "caution": "Some of these results are doubtful; see the notes after them.", "values": {"filled_shells": {"Cd 4d": {"electrons_per_atom": 10.0, "centre_eV": -8.53, "lower_mark_eV": -9.1, "upper_mark_eV": -8.1}, "As 4s": {"electrons_per_atom": 1.8, "centre_eV": -9.49, "lower_mark_eV": -11.8, "upper_mark_eV": -7.5}, "As 4p": {"electrons_per_atom": 4.8, "centre_eV": -1.32, "lower_mark_eV": -3.7, "upper_mark_eV": -0.5}}, "shares_within_0.3_eV_of_the_valence_band_top_percent": {"As 4p": 81, "Ra 6d": 13, "Cd 4d": 1, "the rest": 5}, "shares_within_0.3_eV_of_the_conduction_band_bottom_percent": {"As 4p": 20, "Ra 6d": 18, "As 4s": 17, "the rest": 44}, "shares_of_the_highest_filled_state_percent": {"As 4p": 86, "Ra 6d": 9, "Cd 4d": 1, "the rest": 4}, "shares_of_the_lowest_empty_state_percent": {"As 4s": 21, "Ra 6d": 15, "As 4p": 11, "the rest": 52}}, "structure": {"cell": {"a": 4.677, "b": 17.753, "c": 8.344}, "sites": [["Ra", "4a", 0, 0.0402, 0], ["Ra", "4a", 0, 0.2043, 0.3337], ["Cd", "4a", 0, 0.4064, 0.1445], ["As", "4a", 0, 0.169, 0.7199], ["As", "4a", 0, 0.441, 0.8028]], "relaxed_in": "r²SCAN+rVV10", "starting_structure": "a guess, made by putting other elements into another crystal's structure, with its cell estimated from like compounds, by learned potentials and a fit to DFT's volumes"}, "ground_state": {"method": "r²SCAN+rVV10", "program": "our DFT code", "energy_above_hull_meV_per_atom": 0, "magnetic_order": "none"}, "notes_on_the_results": {"notes": ["The rest of the states lies in shells that aren't named, such as most elements' outer s, or in no orbital, as between the atoms. At the conduction-band bottom it is so large that the named shells are a poor description. Most metals' empty p shells aren't projected on, so their neighbours' counts and shares take in part of that weight.", "The remaining notes are on the crystal's structure and ground state.", "In r²SCAN+rVV10, a gap as narrow as this crystal's is often half the real one, or less."]}, "run_times": {"this_property": ["Our DFT code, r²SCAN+rVV10 single point with density of states, 2 runs (10 atoms, 196 k-points, 1,008-point k-mesh for the density of states): 2.7 to 3.5 min each on 16 vCPUs (Intel Xeon).", "Of these, the runs added for the analysis of the shells (methods run: r²SCAN+rVV10) used 44 vCPU-minutes.", "Of these, the runs added for the analysis of the band edges (methods run: r²SCAN+rVV10) used 56 vCPU-minutes.", "A calculation may also rest on runs that weren't added for it."]}}